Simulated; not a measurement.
{"formula": "Ba5Rh2Au", "space_group": "I4/mcm", "property": "Mössbauer parameters", "of": {"nucleus": "197Au"}, "method": {"name": "r²SCAN", "program": "dft", "known_error": "Those of linear gold(I) were 11 to 38% too small, and those of square-planar gold(III) up to 1.9 mm/s off, most of all where the measured one is near zero."}, "notes": ["Spin–orbit coupling is left out, which can move the gradients at and beside Au. In our tests it moved some heavy elements' by next to nothing, and Bi's in Bi₂Se₃ by over half.", "The line was fitted to shifts from −1.47 to +2.45 mm/s, so one outside that range may be further off."], "structure": {"cell": {"a": 8.377, "c": 15.623}, "sites": [["Ba", "4c", 0, 0, 0], ["Ba", "16l", 0.1711, 0.6711, 0.1323], ["Rh", "8h", 0.3788, 0.8788, 0], ["Au", "4a", 0, 0, 0.25]], "relaxed_in": "r²SCAN", "starting_structure": "a calculated one from the Alexandria database"}, "values": {"sites": {"Au": {"isomer_shift_mm_per_s": null, "quadrupole_splitting_mm_per_s": -1.62, "Vzz_1e21_V_per_m2": -15.3, "asymmetry": 0, "Vzz_axis": "along c (towards a neighbouring Ba)"}}}, "ground_state": {"method": "r²SCAN", "program": "dft", "energy_above_hull_meV_per_atom": 12, "magnetic_order": "none"}, "notes_on_the_results": {"notes": ["The parameters are for atoms at rest. Velocities are for the γ ray of 77.3 keV. The splitting has the sign of eQVzz, for the ground level's tabulated quadrupole moment Q of +547 mb (Stone, IAEA, INDC(NDS)-0833, 2021).", "At Au the isomer shift comes out as +6.51 mm/s.", "By Löwdin's projections in the DFT code, Au's d orbitals hold 9.73 electrons, and dxy + dx²−y² − (dxz + dyz)/2 − dz² is +0.01, with z along the axis of Vzz. These counts move charge from anions to cations, so they compare only between sites with like neighbours, and to about 0.03 electron. A positive imbalance makes Vzz more positive, but uneven p orbitals, which aren't counted, often outweigh it.", "The isomer shift is against a source in Pt, from the density at the nucleus by a straight line that is fitted to the measured shifts of 12 sites. It misses those by nearly a fifth of their range, so the shift isn't given as a value."]}, "run_times": {"this_property": ["r²SCAN single point with electric field gradients (16 atoms, 392 k-points): 4.3 min on 4 vCPUs (Intel Xeon).", "r²SCAN single point with electric field gradients on a coarser k-mesh as a check (16 atoms, 200 k-points): 55 s on 4 vCPUs (Intel Xeon).", "r²SCAN single point (16 atoms, 200 k-points): 20 s on 16 vCPUs (AMD EPYC).", "Together these used 26 vCPU-minutes."]}}